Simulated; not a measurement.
{"reaction": "Ti(OH)(OMe)3 → Ti(OMe)3 + OH", "what": "Loss of OH from hydroxotrimethoxotitanium as a radical, in the gas", "ligands": {"OH": "hydroxo", "OMe": "methoxo"}, "about": "Each species is calculated as one uncharged molecule in vacuum, in its lowest form found, whatever its form in a real solid, liquid or vapour. Molecules are chosen to fill series, and some have never been made.", "series": ["Loss of OH from M(OH)(OMe)3 as a radical, in the gas", "Loss of X from Ti(OMe)3X as a radical, in the gas", "Loss of OH from Ti(OH)Z3 as a radical, in the gas"], "method": {"program": "The DFT code, in Gaussian basis sets, with all electrons and scalar relativity (X2C).", "structures": "Shapes, conformers and spins were searched with the learned potential OrbMol-v2. The lowest few of each spin were then relaxed in PBE0-D3(BJ), which also gave the harmonic vibrations. That used x2c-TZVPPall on C and H, and the energies' basis on other atoms.", "energies": "Single points on those structures, each with a search for lower electronic states, in x2c-TZVPPall (quadruple zeta from K on) with added diffuse functions, and with no counterpoise correction. Open shells are unrestricted, and so is a singlet where that lowers it. Each species has the spin that is lowest in ωB97M-V, which is the main method. ωB97M(2) is a double hybrid. Its second-order term can fail badly for a partly filled d shell, above all in the first row.", "CCSD(T)": "On restricted Hartree–Fock orbitals, in x2c-TZVPPall, plus MP2's change on going to x2c-QZVPPall with added diffuse functions. Hf to Hg instead have cc-pwCVTZ-PP and cc-pwCVQZ-PP, with core potentials. The valence is correlated, with any shells just under it, and the rest is frozen. It isn't extrapolated to a complete basis.", "thermal_terms": "An ideal gas at 1 bar, of rigid rotors with PBE0-D3(BJ)'s unscaled harmonic vibrations. The entropy of modes under about 100 cm⁻¹ is damped by Grimme's formula. Only one conformer counts, so entropies and free energies of floppy molecules are rough. All the methods share these terms, and the spin–orbit shift.", "charges_and_bond_orders": "Intrinsic charges and spin populations come from the DFT code's own form of intrinsic atomic orbitals, and bond orders are Wiberg–Mayer indices in similar orbitals.", "spin_orbit_coupling": "Only degenerate radicals' first-order lowering is counted, from their PBE0 orbitals, or for a free atom from the DFT code's built-in PBE atom."}, "check_against_measurements": "This reaction counts as unchecked, as the check had too few cases like it. On 30 measured transition metals' bond enthalpies (nearly all to F, Cl or methyl, and none of them to Zr or Hf), ωB97M-V is off by a mean of 18 kJ/mol (4.8%), and passes the marks that were set beforehand.", "check_of_the_search": "Of 139 random reactions that were searched again, with 2.5 times the effort and other random starts, 0 of 263 species and 2 of 32 saddles came out over 4 kJ/mol lower. The largest fall in a barrier was 41 kJ/mol (13%). The reaction enthalpies moved by a mean of 0.1 kJ/mol (0.04%). That leaves out 1 whose repeat hadn't ended.", "products_less_reactants": {"enthalpy_at_298_K_kJ_per_mol": {"ωB97M-V": 424.2, "PBE0-D3(BJ)": 424.8, "r²SCAN-D4": 450.5, "ωB97M(2)": 438.4, "CCSD(T)": 439.6}, "agreement": "The 5 values agree on its sign. They span 26 kJ/mol, or 6% of ωB97M-V's.", "its_parts_kJ_per_mol": {"ωB97M-V electronic energy": 433.3, "spin–orbit shift": -0.8, "PBE0-D3(BJ) zero-point energy": -12.8, "heating to 298 K": 4.4}, "PBE0-D3(BJ)_entropy_at_298_K_J_per_mol_K": 155, "ωB97M-V_Gibbs_energy_at_1_bar_kJ_per_mol": {"298 K": 378, "500 K": 346, "700 K": 314}, "D3(BJ)_dispersion's_part_of_PBE0's_value_kJ_per_mol": 7.1}, "the_broken_bond_in_PBE0-D3(BJ)": {"ligand": "OH", "distances_Å": {"Ti–O": 1.821}, "bond_order": 0.93, "relaxed_force_constant_N_per_m": 337, "ligand's_intrinsic_charge_e": -0.43, "ligand's_Bader_charge_e": -0.61, "electronic_energy_to_part_the_unrelaxed_fragments_kJ_per_mol": 478, "their_relaxation_afterwards_kJ_per_mol": {"the rest": -43, "the ligand": -1}}, "ceilings_on_the_rate": {"method": "A rough ceiling, as no path was searched: the equilibrium constant, times the rate at which the two products would rejoin if every collision of hard spheres 5 Å across did so, and at most kT/h. A barrier to rejoining, a change of spin or the need to line up makes the real rate lower, perhaps by powers of ten. It's the forward rate alone, in the high-pressure limit, so a small molecule at a reactor's pressure can be far slower, and a surface far faster. The rates aren't checked against measurements, and an error of 10 kJ/mol changes one 8-fold at 300 °C. The methods share their entropies, whose error can be tenfold too, and isn't in the spread.", "200 °C": {"log10_of_the_rate_per_s": {"ωB97M-V": -28.7, "PBE0-D3(BJ)": -28.8, "r²SCAN-D4": -31.6, "ωB97M(2)": -30.3, "CCSD(T)": -30.4}, "spread_across_methods_in_powers_of_ten": 2.9, "in_ωB97M-V": {"set_by": "the products' parting", "ΔH_kJ_per_mol": 423, "log10_of_the_prefactor_of_exp(−ΔH/RT)_per_s": 18.1}}, "300 °C": {"log10_of_the_rate_per_s": {"ωB97M-V": -20.5, "PBE0-D3(BJ)": -20.6, "r²SCAN-D4": -22.9, "ωB97M(2)": -21.8, "CCSD(T)": -21.9}, "spread_across_methods_in_powers_of_ten": 2.4, "in_ωB97M-V": {"set_by": "the products' parting", "ΔH_kJ_per_mol": 423, "log10_of_the_prefactor_of_exp(−ΔH/RT)_per_s": 18.0}}, "400 °C": {"log10_of_the_rate_per_s": {"ωB97M-V": -14.8, "PBE0-D3(BJ)": -14.9, "r²SCAN-D4": -16.9, "ωB97M(2)": -15.9, "CCSD(T)": -16.0}, "spread_across_methods_in_powers_of_ten": 2.0, "in_ωB97M-V": {"set_by": "the products' parting", "ΔH_kJ_per_mol": 422, "log10_of_the_prefactor_of_exp(−ΔH/RT)_per_s": 17.9}}}, "species": [{"species": "Ti(OH)(OMe)3", "name": "hydroxotrimethoxotitanium", "formula": "C3H10O4Ti", "spin": "singlet", "starts_relaxed": {"by the learned potential": 32, "by DFT, until clearly higher": 3}, "in_PBE0-D3(BJ)": {"bonds_to_the_centre": [{"ligand": "OH", "count": 1, "distances_Å": {"Ti–O": 1.821}, "bond_order": 0.93, "relaxed_force_constant_N_per_m": 337, "ligand's_intrinsic_charge_e": -0.43}, {"ligand": "OMe", "count": 3, "distances_Å": {"Ti–O": 1.783}, "bond_order": 0.99, "relaxed_force_constant_N_per_m": 360, "ligand's_intrinsic_charge_e": -0.36}], "angles_degrees": {"O–Ti–O": [107, 108, 110, 111]}, "centre's_charge_e": {"intrinsic": 1.52, "Bader": 2.33}, "dipole_moment_D": 2.09, "highest_filled_level_eV": -7.87, "orbital_gap_eV": 7.12, "zero_point_energy_kJ_per_mol": 361.2, "entropy_at_298_K_J_per_mol_K": 497, "strongest_harmonic_infrared_bands_[cm⁻¹,km/mol]": [[657, 218], [742, 224], [1170, 304], [1192, 858], [3009, 273]], "atoms_Å": "Ti 0.000 0.000 0.000; O -0.150 -1.052 -1.479; H -0.060 -0.801 -2.397; C 0.502 -1.465 2.628; O -0.085 -1.054 1.435; H -0.152 -1.228 3.473; H 1.467 -0.973 2.787; H 0.664 -2.547 2.612; C -2.521 1.631 0.597; O -1.314 1.206 0.052; H -2.763 1.072 1.507; H -2.465 2.694 0.848; H -3.333 1.490 -0.123; C 2.112 2.179 0.011; O 1.534 0.913 -0.013; H 1.347 2.963 0.016; H 2.733 2.294 0.904; H 2.749 2.319 -0.868"}}, {"species": "Ti(OMe)3", "name": "trimethoxotitanium", "formula": "C3H9O3Ti", "spin": "doublet", "⟨S²⟩_in_ωB97M-V": 0.752, "starts_relaxed": {"by the learned potential": 32, "by DFT, until clearly higher": 1}, "in_PBE0-D3(BJ)": {"bonds_to_the_centre": [{"ligand": "OMe", "count": 3, "distances_Å": {"Ti–O": 1.791}, "bond_order": 0.95, "relaxed_force_constant_N_per_m": 405, "ligand's_intrinsic_charge_e": -0.42}], "angles_degrees": {"O–Ti–O": [120]}, "centre's_charge_e": {"intrinsic": 1.25, "Bader": 1.92}, "centre's_intrinsic_spin_population": 1.07, "dipole_moment_D": 0.03, "highest_filled_level_eV": -5.28, "orbital_gap_eV": 4.35, "zero_point_energy_kJ_per_mol": 325.9, "entropy_at_298_K_J_per_mol_K": 468, "strongest_harmonic_infrared_bands_[cm⁻¹,km/mol]": [[206, 29], [620, 308], [1226, 1595], [3004, 346], [3072, 224]], "atoms_Å": "Ti 0.000 0.000 0.000; C -2.949 -1.004 0.613; O -1.660 -0.564 0.366; H -2.949 -1.786 1.380; H -3.402 -1.415 -0.295; H -3.578 -0.181 0.968; C 1.342 -0.716 -2.787; O 0.753 -0.405 -1.573; H 0.824 -1.552 -3.268; H 2.392 -0.996 -2.649; H 1.306 0.144 -3.464; C 1.593 1.722 2.140; O 0.903 0.973 1.202; H 1.479 2.792 1.937; H 2.661 1.483 2.119; H 1.217 1.525 3.150"}}, {"species": "OH", "name": "hydroxyl radical", "formula": "HO", "smiles": "[OH]", "spin": "doublet", "⟨S²⟩_in_ωB97M-V": 0.753}], "run_times": ["search over shapes, conformers and spins, with the learned potential OrbMol-v2, 3 runs (2 to 18 atoms): 14 to 120 s each on 4 vCPUs (AMD EPYC, Intel Xeon).", "PBE0-D3(BJ) relaxations and vibrations, in the DFT code, 2 runs (16 to 18 atoms): 177 to 399 s each on 8 vCPUs (AMD EPYC).", "single points in four functionals, with PBE0's charges and bond orders, in the DFT code, 2 runs (16 to 18 atoms): 111 to 165 s each on 8 vCPUs (AMD EPYC).", "PBE0-D3(BJ) relaxations and vibrations, in the DFT code (2 atoms): 5 s on 4 vCPUs (AMD EPYC).", "single points in four functionals, with PBE0's charges and bond orders, in the DFT code (2 atoms): 8 s on 4 vCPUs (AMD EPYC).", "CCSD(T) in a triple-zeta basis, and MP2 in a quadruple-zeta one, in the DFT code (18 atoms): 495 s on 16 vCPUs (AMD EPYC).", "CCSD(T) in a triple-zeta basis, and MP2 in a quadruple-zeta one, in the DFT code, in which at least one calculation stopped for want of memory (16 atoms): 215 s on 16 vCPUs (AMD EPYC).", "CCSD(T) in a triple-zeta basis, and MP2 in a quadruple-zeta one, in the DFT code (16 atoms): 926 s on 32 vCPUs (AMD EPYC).", "CCSD(T) in a triple-zeta basis, and MP2 in a quadruple-zeta one, in the DFT code (2 atoms): 3 s on 4 vCPUs (AMD EPYC).", "PBE0-D3(BJ) single points of the two unrelaxed fragments, in the DFT code (16 atoms): 18 s on 4 vCPUs (AMD EPYC)."]}